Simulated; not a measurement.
{"subject": "Diffusion of one Ni adatom on diamond(111), with one H on each top C atom", "series": ["Adatoms on diamond(111), with one H on each top C atom, in which the adatom changes"], "substrate": "The cell has C₉₆H₃₂ and one adatom, in 10.06 × 10.06 Å at 120°, and is 22.3 Å high. The slab was cut from the bulk crystal, with 3 bilayers and an H-capped back. The lowest bilayer and its H are held. Its lattice constants are r²SCAN+rVV10's. The clean slab was relaxed in each semilocal method, also from one random shake, which found nothing lower by over 0.02 eV.", "method": {"r²SCAN+rVV10": "Plane-wave PAW in the DFT code, with a cutoff of 510 eV (the middle of a smooth one), 2 × 2 k-points centred on Γ, Gaussian smearing of 0.01 eV extrapolated to zero, and a dipole correction. Spin is collinear, with a free moment. Each site and saddle is converged to 0.03 eV/Å on DFT's own forces, and each saddle's DFT curvature along its path is negative or nearly zero, unless a doubt says otherwise. Forces had an SCF tolerance of 1e-6 eV an atom, which is looser than the default. Each energy had the default, and the program's search for lower electronic states.", "rev-vdW-DF2": "Converged in the same way in the same cell, with a cutoff of 510 eV. r²SCAN+rVV10's points didn't give its barriers, so it had a search of its own, from those paths.", "PBEsol": "Converged in the same way in the same cell, with a cutoff of 510 eV. r²SCAN+rVV10's points didn't give its barriers, so it had a search of its own, from those paths.", "HSE06+D3(BJ)": "Single points on r²SCAN+rVV10's structures, at 510 eV, with the search for lower electronic states. D3 has its published weights, under which its coefficients can jump along a path, so the barriers are HSE06's without it. Only each route's highest saddle was repeated.", "search": "The learned potential PET-OMat-S v1.0.0, corrected to this case's 121 r²SCAN+rVV10 points, proposed the structures. From 6 unlike places it found 5 sites and traced 10 paths between sites. Exchange with the surface's atoms isn't covered. Every energy here is DFT's, but which sites a saddle joins, and the stability of each point in other directions, rest on that corrected potential. Two uncorrected potentials also relaxed starts on and between the surface's caps. DFT tried 3 proposals of theirs, which gave a site under the lowest until then. One more round let routes stop at minima beneath the surface that lie above the lowest site, and gave no clearly lower route on the corrected potential.", "left_out": "The energies have no zero-point or thermal part, and no spin–orbit coupling. The cell is neutral, and the surface has no defects but those named."}, "known_errors": ["Against 87 measured barriers on flat faces, mostly of metals, r²SCAN+rVV10's median error is 26% (0.08 eV), more often too high than too low, which misses our mark of 20%. Between cases that share an adatom or a substrate and differ by over 0.1 eV, it has the right order in 169 of 186 pairs, with a mean error of 47% of the mean difference. The measurements have errors too, and those of different laboratories sometimes differ severalfold. Only 9 of them aren't on metals (Ge(001), Si(001), TiO2(110), graphene), and there the median error is 31% (0.09 eV), or 26% in PBEsol.", "Against 26 measured adsorption energies of metal atoms, nearly all on metals, r²SCAN+rVV10's median error is 26% (0.53 eV; always guessing the measured median gives 15%), and it binds too strongly in 21. That misses our mark of 10%.", "A harder search from other starts, begun on another potential, was made for 19 random cases of this sort (4 slower ones, on the less symmetric faces above all, had not ended, and may do worse). It changed 1 of 18 barriers by over 0.03 eV (+0.12 eV), and 3 more had a value in only one of the searches. Rearranged structures are only met by chance, and it met one over 0.1 eV below the usual search's lowest in 4 of those cases. In one its lowest site was 0.1 eV (3%) lower.", "Thicker or wider slabs of this sort weren't tried with an adatom."], "meanings": "An adsorption energy is from the clean slab and the free atom, and is negative where the atom binds. A barrier for hopping is the highest saddle on the lowest route that was found from the adatom's lowest site to a copy of it, less that site's energy. A structure counts as rearranged, and not as a site, if an atom of the slab has left its place, or if the adatom lies over 2 Å below where it would touch the slab from above (by covalent radii). Hydrogen isn't counted in that height, and at a site the hydrogens may have turned, and one may have left its atom, by up to 4.2 Å.", "doubts": ["Some of these results are doubtful; see the notes after them."], "energies_eV": {"barrier for hopping, in the easiest direction": {"rev-vdW-DF2": 0.922, "PBEsol": 0.73}, "adsorption energy": {"r²SCAN+rVV10": -0.914, "rev-vdW-DF2": -1.171, "PBEsol": -1.539, "HSE06+D3(BJ)": -0.265}}, "not_found": ["r²SCAN+rVV10 has no barrier for hopping in the easiest direction, as it didn't converge on a saddle at the top of the path."], "agreement_between_methods": ["The barrier for hopping spans 0.192 eV among these 2 methods, or 23% of their mean size.", "The adsorption energy spans 1.274 eV among these 4 methods, or 131% of their mean size.", "They agree on the sign of each energy that more than one of them gives."], "rates_per_second": {"about": "At 25, 100, 250 and 400 °C, for crossing one copy of that saddle from the site that its barrier counts from, by transition-state theory with no tunnelling or recrossing. The prefactors haven't been checked against measurements, and an error of 0.1 eV in a barrier changes a rate 49-fold at 25 °C and 5.6-fold at 400 °C.", "hopping, in the easiest direction": {"prefactor": "6.2e12, 7.8e12, 1.1e13, 1.4e13 (assumed to be kT/h, so these rates may be tenfold off or more)", "rev-vdW-DF2": "1.6e-3, 2.7e0, 1.4e4, 1.8e6", "PBEsol": "2.8e0, 1.1e3, 1.0e6, 4.8e7", "fastest_over_slowest": "1.8e3, 3.9e2, 71, 27"}}, "sites_and_saddles_in_r²SCAN+rVV10": {"lowest site": {"nearest_neighbours_A": "1 H at 1.44, 1 C at 1.87", "height_over_the_clean_slab's_outermost_atom_A": 0.65, "most_displaced_atom_of_the_slab": "H, by 1.50 Å, with its neighbours 1 Ni at 1.44 Å", "adatom's_Bader_charge_e": 0.33, "adatom's_Hirshfeld_moment_muB": 0.0, "highest_filled_and_lowest_empty_level_at_the_sampled_k_points_from_the_vacuum_eV": {"r²SCAN+rVV10": [-3.98, -2.39], "HSE06+D3(BJ)": [-4.64, -1.79]}, "atoms_around_the_adatom_A": "Ni 0.00 0.00 0.00; H 0.83 -0.94 0.70; C 0.39 -0.46 -1.77; H -0.86 1.74 -0.63; H -2.13 -0.47 -0.65; C -0.87 0.26 -2.25; H 1.65 1.71 -0.65; C -0.86 1.72 -1.76; C 1.65 0.26 -2.23; C -2.13 -0.47 -1.76; H -0.87 -2.64 -0.65; C 0.39 -1.91 -2.22; C 1.65 1.72 -1.76; H 2.90 -0.46 -0.65; H 1.65 -2.64 -0.65; C -0.87 -2.64 -1.75; C 0.40 2.44 -2.24; C 2.91 -0.46 -1.75; C 1.65 -2.64 -1.75; C -2.13 -1.92 -2.24; H -3.39 1.71 -0.65; C -0.87 0.27 -3.80; C -2.13 2.44 -2.24; H 0.39 3.90 -0.65; C -3.39 0.26 -2.25; C 2.91 -1.91 -2.24; C 1.65 0.26 -3.79; C -3.38 1.71 -1.75"}}, "in_the_other_searches": {"rev-vdW-DF2": {"lowest site": {"nearest_neighbours_A": "1 H at 1.45, 1 C at 1.89", "size_of_the_adatom's_moment_muB": 0.0}, "saddle of the easiest hop": {"nearest_neighbours_A": "1 H at 1.58, 1 H at 1.62, 1 C at 2.11, 1 H at 2.15, 1 C at 2.16, 1 C at 2.30", "size_of_the_adatom's_moment_muB": 0.0}}, "PBEsol": {"lowest site": {"nearest_neighbours_A": "1 H at 1.44, 1 C at 1.87", "size_of_the_adatom's_moment_muB": 0.0}, "saddle of the easiest hop": {"nearest_neighbours_A": "2 H at 1.58, 2 C at 2.05, 1 H at 2.06, 1 C at 2.18", "size_of_the_adatom's_moment_muB": 0.0}}}, "clean_surface": {"band_edges_on_a_Γ_centred_3x3_mesh_from_the_vacuum_eV": {"r²SCAN+rVV10": [-3.81, -0.71], "HSE06+D3(BJ)": [-4.24, -0.72]}, "the_same_at_the_k_points_of_the_adatom's_runs,_which_can_miss_the_edges": {"r²SCAN+rVV10": [-3.81, -0.7], "HSE06+D3(BJ)": [-4.24, -0.72]}}, "free_atom": {"moment_muB": {"r²SCAN+rVV10": 2.0, "rev-vdW-DF2": 2.0, "PBEsol": 2.0, "HSE06+D3(BJ)": 2.0}}, "notes_on_the_results": {"doubts": ["At the lowest site one C–H bond has gone from 1.10 to 2.56 Å, with that H 1.44 Å from the adatom. So the adsorption energy includes a partial or whole reaction with the surface, and a hop may break and remake such bonds. Routes on which the atom carries that H away weren't counted, and may be far easier.", "For the free atom, the program warned in rev-vdW-DF2 that it couldn't confirm the electronic state as the lowest."]}, "run_times": ["r²SCAN+rVV10 relaxation of a clean slab (128 atoms): 45 s on 16 vCPUs (AMD EPYC).", "search for sites and paths on the learned potential PET-OMat-S v1.0.0 (129 atoms): 80 s on 16 vCPUs (Intel Xeon).", "r²SCAN+rVV10 single points that steer the search in the DFT code, 12 runs (129 atoms): 51 to 580 s each on 16 vCPUs (AMD EPYC, AMD EPYC 9755, Intel Xeon, Intel Xeon Platinum 8124M).", "search for sites and paths on the learned potential PET-OMat-S v1.0.0, corrected to the DFT points so far, 20 runs (129 atoms): 123 to 819 s each on 16 vCPUs (AMD EPYC, Intel Xeon).", "r²SCAN+rVV10 points that settle a minimum, and its search for lower states, in the DFT code, 3 runs (129 atoms): 197 to 1,118 s each on 16 vCPUs (AMD EPYC).", "r²SCAN+rVV10 points that settle a saddle, and its search for lower states, in the DFT code, 14 runs (129 atoms): 96 to 7,038 s each on 16 vCPUs (AMD EPYC, Intel Xeon).", "search for sites between the caps, on the learned potential PET-OMat-S v1.0.0 (129 atoms): 85 s on 16 vCPUs (AMD EPYC).", "search for sites between the caps, on the learned potential PET-MAD-S v1.6.0 (129 atoms): 106 s on 16 vCPUs (AMD EPYC).", "r²SCAN+rVV10 single point of a clean slab, with the search for lower states, in the DFT code (128 atoms): 45 s on 16 vCPUs (AMD EPYC).", "r²SCAN+rVV10 states of a free atom in the DFT code (1 atoms): 150 s on 8 vCPUs (AMD EPYC).", "r²SCAN+rVV10 single point of a clean slab, for its band edges, in the DFT code (128 atoms): 9 s on one H200.", "rev-vdW-DF2 relaxation of a clean slab, 2 runs (128 atoms): 20 to 63 s each on 16 vCPUs (AMD EPYC).", "rev-vdW-DF2 single point of a clean slab, with the search for lower states, in the DFT code (128 atoms): 54 s on 16 vCPUs (AMD EPYC).", "rev-vdW-DF2 states of a free atom in the DFT code (1 atoms): 324 s on 8 vCPUs (AMD EPYC).", "rev-vdW-DF2 points that settle a minimum, and its search for lower states, in the DFT code (129 atoms): 106 s on 16 vCPUs (AMD EPYC).", "rev-vdW-DF2 single points that steer the search in the DFT code, 7 runs (129 atoms): 130 to 498 s each on 16 vCPUs (AMD EPYC, AMD EPYC 9755, Intel Xeon, Intel Xeon 6975P-C).", "rev-vdW-DF2 points that settle a saddle, and its search for lower states, in the DFT code, 3 runs (129 atoms): 283 to 658 s each on 16 vCPUs (AMD EPYC 9755).", "PBEsol relaxation of a clean slab, 2 runs (128 atoms): 10 to 36 s each on 16 vCPUs (AMD EPYC).", "PBEsol single point of a clean slab, with the search for lower states, in the DFT code (128 atoms): 37 s on 16 vCPUs (AMD EPYC).", "PBEsol states of a free atom in the DFT code (1 atoms): 27 s on 8 vCPUs (AMD EPYC).", "PBEsol points that settle a minimum, and its search for lower states, in the DFT code, 2 runs (129 atoms): 252 to 396 s each on 16 vCPUs (Intel Xeon, Intel Xeon 6975P-C).", "PBEsol single points that steer the search in the DFT code, 6 runs (129 atoms): 90 to 452 s each on 16 vCPUs (AMD EPYC 9755, Intel Xeon 6975P-C, Intel Xeon Platinum 8488C).", "PBEsol points that settle a saddle, and its search for lower states, in the DFT code, 2 runs (129 atoms): 208 to 376 s each on 16 vCPUs (AMD EPYC 9755).", "HSE06+D3(BJ) single point of a clean slab, with the search for lower states, in the DFT code (128 atoms): 29 s on one H200.", "HSE06+D3(BJ) states of a free atom in the DFT code (1 atoms): 253 s on 8 vCPUs (AMD EPYC).", "HSE06+D3(BJ) single point of a clean slab, for its band edges, in the DFT code (128 atoms): 12 s on one H200.", "HSE06+D3(BJ) single points, with the search for lower states, in the DFT code (129 atoms): 38 s on one H100."]}